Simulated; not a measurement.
{"formula": "Ca2CuAl2", "space_group": "Immm", "property": "orbital make-up of the electronic states", "method": {"name": "r²SCAN, with Löwdin's projections of the states", "program": "our DFT code", "known_error": "In our tests on 61 crystals, our DFT code and VASP agreed within 0.05 eV on a centre and 1 point on a share nine times in ten, but another choice of orbitals often changes a share by 10 to 60% of itself, and typically moves a centre by 0.1 eV, or by 0.3 for an early metal's d and 0.7 for a metal's p."}, "notes": ["Our DFT code projects the states on free atoms' orbitals, made orthogonal by Löwdin's method, and our own script averages over energy, so counts and shares are approximate.", "A shell's centre is the mean energy of the middle 80% of its filled states, over all its element's atoms, and its marks are the means around their 10% and 90% points. Its count includes its share of the bonds, so a formally empty shell has one too.", "Energies are from the Fermi level, and states are counted down to −12 eV, or −17 for Al 3p. A shell may have gaps between its marks, so its centre is a mean and needn't be a level. Weight in a distant band can pull a mark far out, and the centre too.", "Densities of states are of both spins, and are converged to about 5%, except beside narrow peaks and in dips. Those at the Fermi level are averaged over about 0.1 eV, so beside a steep edge they take in its tail.", "The rest of the states lies in shells that aren't named, such as most elements' outer s, or in no orbital, as between the atoms. Most metals' empty p shells aren't projected on, so their neighbours' counts and shares take in part of that weight.", "The empty d shell of Ca is projected on for the shares, and not for the counts.", "The d shell of Ca is wide enough to take in part of the neighbours' states, so its weight at the Fermi level can be too high."], "values": {"filled_shells": {"Cu 3d": {"electrons_per_atom": 9.8, "centre_eV": -3.15, "lower_mark_eV": -3.6, "upper_mark_eV": -2.7}, "Al 3p": {"electrons_per_atom": 3.0, "centre_eV": -2.2, "lower_mark_eV": -5.3, "upper_mark_eV": -0.5}}, "states_at_the_fermi_level_per_eV_per_atom": 0.44, "mean_states_per_eV_per_atom_in_ranges_from_the_fermi_level": {"−1.5 to 0 eV": 0.51, "−0.3 to 0 eV": 0.5, "0 to 0.3 eV": 0.45, "0 to 1.5 eV": 0.61}, "shares_at_the_fermi_level_percent": {"Ca 3d": 43, "Al 3p": 35, "Cu 3d": 3, "the rest": 18}, "states_at_the_fermi_level_per_eV_per_atom_of_its_element": {"Ca 3d": 0.48, "Cu 3d": 0.069, "Al 3p": 0.39}}, "structure": {"cell": {"a": 4.379, "b": 5.371, "c": 9.775}, "sites": [["Ca", "4i", 0, 0, 0.3073], ["Cu", "2b", 0, 0.5, 0.5], ["Al", "4g", 0, 0.2434, 0]], "relaxed_in": "r²SCAN", "starting_structure": "a calculated one from the Alexandria database"}, "ground_state": {"method": "r²SCAN", "program": "our DFT code", "energy_above_hull_meV_per_atom": 47, "magnetic_order": "none"}, "notes_on_the_results": {"notes": ["Within 1.5 eV of the Fermi level the density of states, per eV and atom and averaged over about 0.1 eV, is highest (0.80) at +1.30 eV. Within 1.5 eV of the Fermi level it is lowest (0.40) at −1.45 eV."]}, "run_times": {"this_property": ["Our DFT code, r²SCAN single point with density of states, 2 runs (5 atoms, 9×9×9 k-mesh, 17×17×17 k-mesh for the density of states): 15 to 16 s each on 16 vCPUs (AMD EPYC).", "Of these, the runs added for the analysis of the shells (methods run: r²SCAN) used 4.3 vCPU-minutes.", "Of these, the runs added for the analysis of the Fermi level (methods run: r²SCAN) used 4.0 vCPU-minutes.", "A calculation may also rest on runs that weren't added for it."]}}